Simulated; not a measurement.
{"formula": "GaAl2As3", "space_group": "Cc", "property": "point defect", "of": {"defect": "interstitial Al"}, "method": {"name": "HSE06 supercell at one k-point, with the atoms held where r²SCAN left them after a search in PBEsol, and corrected for its size", "program": "VASP 6.6.1, with our DFT code for the band gap and the permittivities, and pydefect 0.10.1 for the correction", "known_error": "This sort of defect wasn't checked systematically, but donors' levels deeper than 0.1 eV were 0.3 eV from measured ones on average, and anion vacancies' 0.5 eV."}, "notes": ["Only its likeliest places were calculated, so a lower one may have been missed. Only the nearest neighbours are listed, so longer bonds may be left out.", "The remaining notes are on the crystal's structure and ground state.", "The gap in r²SCAN is typically 20 to 30% too narrow, by our tests."], "caution": "Some of these results are doubtful; see the notes after them.", "values": {"host_band_gap_eV": 2.08, "stable_charges": null, "transition_levels": [{"charges": "+3/+1", "above_valence_band_eV": 0.39, "below_conduction_band_eV": 1.69}, {"charges": "+1/0", "above_valence_band_eV": null, "below_conduction_band_eV": null}]}, "structure": {"cell": {"a": 6.948, "b": 12.043, "c": 6.948, "beta": 109.41}, "sites": [["Ga", "4a", 0, 0.0831, 0], ["Al", "4a", 0.0001, 0.2499, 0.4999], ["Al", "4a", 0.4993, 0.0834, 0.4999], ["As", "4a", 0.3745, 0.4166, 0.1248], ["As", "4a", 0.3749, 0.2501, 0.6251], ["As", "4a", 0.3752, 0.0834, 0.125]], "relaxed_in": "r²SCAN", "starting_structure": "a calculated one from the Alexandria database"}, "ground_state": {"method": "r²SCAN", "program": "our DFT code", "energy_above_hull_meV_per_atom": 3, "magnetic_order": "none"}, "notes_on_the_results": {"notes": ["Charges from +3 to +1 were calculated, in a supercell of 48 atoms whose images lie 10.6 Å apart. There, at one mean-value k-point, away from Γ, VASP relaxed 15 defect structures with PBEsol, and then, with r²SCAN, the best at each charge that the defect held. A relaxation stops, often at its first step in the second functional, once it is predicted to gain under 4 meV more in the first or 8 meV in the second, and that gain is counted. One that runs out of steps may have up to 50 meV left. The size correction (after Kumagai and Oba) uses a static permittivity of 11.2.", "VASP then ran HSE06 on four of the defect's structures and on the perfect cell, with the atoms held. Those are the states that were stable in r²SCAN or might become so, and the hybrid hasn't tested any other charge. The valence-band top is the perfect cell's highest level, moved by r²SCAN's step from its k-point to the true top, and the gap of 2.1 eV is HSE06's by our DFT code.", "The study in r²SCAN has these doubts. No charge more negative than +1 was calculated. The defect may rearrange again to take more carriers, so which of those are stable isn't known. The hybrid ran only on its structures, so a level beside a charge of 0 isn't settled here either.", "As the Fermi level rises through the gap, the defect's charge seems to go from +3 to +1, then 0. (+3/+1) lies 0.39 eV above the valence-band top and 1.69 eV below the conduction-band bottom. It takes more than one electron at once (negative U), and there the charge +2 lies 0.41 eV higher. (+1/0) is shallow: no supercell had that charge, and a hydrogen-like model with a calculated band mass of 0.35 free-electron masses binds it by roughly 0.038 eV. No negative state was found to be stable in the gap.", "Counting from the valence-band top, the study from r²SCAN's energies, in the same gap, has (+3/+1) at 0.34 eV; (+1/0) shallow, about 0.038 eV from the conduction-band bottom by a hydrogen-like model. Not all of that study's levels are settled.", "At a charge of +3, it has 4 As at 2.46 Å, 4 Al at 2.97 Å and 2 Ga at 2.97 Å. At a charge of +1, it has 4 As at 2.40 to 2.54 Å and 1 Ga at 2.61 Å, and one Ga atom has moved 2.5 Å away from it.", "No run was made at a charge of 0, so a deeper state there isn't ruled out. No run was made at a negative charge, since the search stops where PBEsol shows no level of the defect's own for more electrons, so such a state isn't ruled out. At charges of +3 and +1, five of the structures began with this Al exchanged with a nearby Ga. Low-lying results were relaxed at neighbouring charges too. The promising ones were relaxed with r²SCAN too, and were to count only where they lay over 0.05 eV below the best other structure. In VASP's runs with r²SCAN, those led to a lower structure than the rest of the search did, by 0.88 eV at +1. At +2 the hybrid was run both on the best of those structures and on the best other one, and took the lower by its own energies. At +1 this Al has taken the place of one Ga, and lies 0.14 Å from that site. So the defect is there really Al on Ga's site, with an interstitial Ga 2.61 Å away. At +1 that Ga has 4 Al at 2.61 Å and 6 As at 2.83 to 2.91 Å. No barrier between the forms was calculated, so a higher one may persist, with other levels. With a shallow or a trapped carrier, the defect keeps the form that it has at the charge which binds that carrier. Not every stable charge has that form, and a level between two forms holds only in equilibrium, since the atoms have to change places. At +2 a structure with this Al on Ga's site and one with it as an ordinary interstitial are about equally low, so which of them the defect takes is uncertain. Once this Al has the site of one Ga, and that atom lies about 4.4 Å away or more, the two are taken as separate defects, and aren't counted here. Those may together cost less."]}, "run_times": {"this_property": ["Our DFT code, r²SCAN single point (12 atoms, 36 k-points): 12 s on 4 vCPUs (AMD EPYC).", "Our DFT code, HSE06 single point with band energies (12 atoms, 36 k-points, bands at 1 k-point): 69 s on 16 vCPUs (AMD EPYC).", "Our DFT code, r²SCAN single point with band energies (12 atoms, 80 k-points, bands at 4 k-points): 15 s on 4 vCPUs (AMD EPYC).", "Our DFT code, r²SCAN DFPT Γ-point phonons, permittivity and Born charges with their ground state (12 atoms, 4×4×4 k-mesh, 6×6×6 k-mesh for the density and further k-points of its own for the field's response): 83 s on 16 vCPUs (AMD EPYC).", "pydefect, finite-size charge corrections, 24 runs: 1 to 3 s each on 4 vCPUs, summing to 54 s.", "Its runs, timed or not, include those on the perfect crystal, and the semilocal search for the defect's structures."]}}